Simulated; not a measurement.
{"fragment": "NO", "formula": "NO", "covered_by": "(CH3)3CN*, 5 in the cell, or 2.9 a nm²", "face": "Mo(110)", "about": "Part of a network of reactions for the thermal atomic layer deposition of Mo on itself. The slab was cut from the crystal at rev-vdW-DF2's lattice (a = 3.149 Å), and is 6.7 Å thick, with its lowest 50% of atoms held. In rev-vdW-DF2's tests of this slab with Cl, CO and an adatom, a finer k-mesh than the energies' moved an energy of adsorption by up to 0.03 eV (1.5%), a wider cell (where the site was the same) by 0.02 eV (0.8%), and more held layers by 0.02 eV (0.9%), where the percentages are of those energies' mean size. ", "method": "Plane-wave PAW DFT in our DFT code. rev-vdW-DF2 made the structures and vibrations, from starts that learned potentials proposed, and r²SCAN+rVV10, optB88-vdW and RPBE are single points on those structures. optB88-vdW is close kin to rev-vdW-DF2, so their agreement shows little. RPBE has no dispersion, so it binds large fragments too weakly, to the slab and to each other. A star marks what is adsorbed. Energies are electronic, with no zero-point energy unless they say so. PET-MAD ran with D3 dispersion. The slab is Mo100, with its lowest 50 atoms held, in a cell of 1.75 nm² by 25 Å, with a dipole correction. Its k-mesh is 2×2 shifted for structures and 3×3 for energies, which are extrapolated from a Gaussian smearing of 0.2 eV. Each energy had a search for lower electronic states. rev-vdW-DF2's also tested for a magnet, and the other methods have spin only where it found one. In a bond or a structure the slab's atoms are marked (s) and the layer's (l), and z is from the slab's highest atom under the layer alone. Atoms count as bonded within 1.22 times the sum of their covalent radii plus 0.1 Å, and hollows of different stacking aren't told apart. Wavenumbers are with the slab held still, so by the reduced mass the stretch of a bond to one of its atoms is too low, by up to about half where that atom is much the lighter. The layer is held still too, so the stretch of a heavy atom's bond to one of its light atoms can be several times too low. The layer's copies are spectators, and whatever the equation names is added to them. Every structure has that same count, which stay whole on the slab but are arranged anew, and its energy is taken against the layer alone, as its own search arranged it, which needn't be the lowest way. What is added can squeeze the spectators into the rest of a small cell, which can cost more than on a wide face at this coverage. Only a metal atom that is added, bare or in a complex, may bond to spectators, and not if one of its ligands is their like. Any other bond to one counts as another species, and so as another step. Whether such a layer would form, or last at a process's temperature, isn't tested here.", "the_layer_alone_in_rev-vdW-DF2": {"copies_by_their_bonds": {"N to 3 Mo": 5}}, "known_errors": ["Against 9 binding energies of H, O and small molecules on Ru, Rh and Ir, derived from measurements, the mean absolute error was 0.33 eV (29% of the mean size) in rev-vdW-DF2, 0.49 (43%) in r²SCAN+rVV10, 0.33 (29%) in optB88-vdW and 0.29 (25%) in RPBE. In rev-vdW-DF2, all of them were too strong. RPBE's error is mostly that of NH₃ and two alkanes, which it binds too weakly or not at all. In rev-vdW-DF2, 7 differences between them of over 0.2 eV (0.61 on average) were 25% off, and 100% had the right sign. So rev-vdW-DF2 missed our pass mark (0.2 eV and 25%, with differences under 50% off and 85% right in sign). Trends between faces are barely tested. No measured case had a halogen, a precursor or a large ligand, or was on Mo or a compound.", "That check is of clean faces. Among spectators only two values were checked, water's binding among O on Ru and CO's barrier to burning among O on Rh (with 0.44 of a layer, against the measured 0.5), and the mean absolute error was 0.18 eV (20% of the mean size) in rev-vdW-DF2, 0.33 (37%) in r²SCAN+rVV10, 0.18 (21%) in optB88-vdW and 0.27 (30%) in RPBE. These are too few for a pass.", "A lower arrangement may exist. A fragment that is no step's reactant has seldom had such a start.", "Of 161 random states and tops on covered faces, a search twice as long from another seed found one lower by over 0.1 eV for 29 (18%), by 1.12 eV at most, and only a higher one for 25. It found one for 1 of the 2 that had none.", "In 14 random cases with no spin in the narrower cells, VASP's r²SCAN+rVV10 gave the saddles' heights over their two ends within 0.008 eV of this program's on average (1.0% of their mean size), and 0.04 eV at worst."], "search": "The learned potential PET-MAD relaxed 73 starts, and then 32 changes to the lowest. Some were set aside, as it broke up (6 starts); it bonded to a spectator (1 start). Another learned potential relaxed the lowest again. DFT relaxed 4 of the proposed structures.", "reaction": "NO(g) → NO*", "its_energy_eV": {"covered": {"rev-vdW-DF2": -3.8, "r²SCAN+rVV10": -3.95, "optB88-vdW": -3.77, "RPBE": -2.75, "range": "1.20 eV, 34% of their mean size (0.18 eV without RPBE)", "signs": "agree"}, "clean": {"rev-vdW-DF2": -3.82, "r²SCAN+rVV10": -3.96, "optB88-vdW": -3.8, "RPBE": -2.97}}, "rise_from_the_clean_face_eV": {"rev-vdW-DF2": 0.02, "r²SCAN+rVV10": 0.01, "optB88-vdW": 0.03, "RPBE": 0.22, "range": "0.21 eV, of values near zero (0.02 eV without RPBE)", "signs": "too near zero to tell"}, "in_rev-vdW-DF2": {"bonded": "N to 3 Mo; O to 2 Mo", "bonded_on_the_clean_face": "N to 3 Mo; O to 2 Mo", "bonds_to_the_slab_Å": {"N1–Mo(s)": [1.99, 2.11, 2.25], "O2–Mo(s)": [2.08, 2.28]}, "own_bonds_Å": {"N1–O2": 1.47}, "bader_charge_e": -1.44, "bader_charges_e": {"N1": -0.74, "O2": -0.7}, "work_function_eV": {"the_layer_alone": 3.5, "with_it": 3.57}, "wavenumbers_cm-1": "215 255 332 398 532 663", "to_the_nearest_spectators_Å": ["O2–H(l) 2.59", "O2–H(l) 2.82", "N1–H(l) 2.98"], "structure_Å": "N1 0.00 0.00 1.18; O2 0.49 -1.33 1.58; Mo(s) 1.20 0.95 -0.11; Mo(s) -0.72 -1.73 -0.06; Mo(s) -1.60 0.83 0.08; Mo(s) 2.04 -1.75 -0.04; H(l) 0.53 -3.49 3.01; H(l) -1.45 -3.00 2.74; H(l) -2.02 0.31 3.34"}, "notes": ["Some of the clean face's values are from a cell of another width."], "run_times": ["a search for a fragment's layers with the learned potential PET-MAD (226 atoms): 4,236 s on 16 vCPUs (AMD EPYC).", "anneals by molecular dynamics, and relaxations with a learned potential, and not DFT (170 atoms): 142 s on one shared H100.", "relaxations with a learned potential, and not DFT, 2 runs (170 to 172 atoms): 2 to 3 s each on one shared H100.", "rev-vdW-DF2 relaxation of a slab in our DFT code, 8 runs (170 to 172 atoms): 277 to 657 s each on 16 vCPUs (AMD EPYC, Intel Xeon).", "a run of our DFT code that needed more memory, 2 runs (170 to 172 atoms): 297 to 548 s each on 16 vCPUs (AMD EPYC, Intel Xeon).", "rev-vdW-DF2 single point on a slab in our DFT code, with a search for lower electronic states, 2 runs (170 to 172 atoms): 303 to 361 s each on 32 vCPUs (AMD EPYC).", "a search for a fragment's poses with the learned potential PET-MAD (102 atoms): 141 s on 16 vCPUs (AMD EPYC).", "a search for a fragment's poses among spectators with the learned potential PET-MAD (172 atoms): 1,174 s on 16 vCPUs (AMD EPYC).", "r²SCAN+rVV10 single point on a slab in our DFT code, with a search for lower electronic states, 2 runs (170 to 172 atoms): 345 to 479 s each on 16 vCPUs (AMD EPYC, Intel Xeon).", "optB88-vdW single point on a slab in our DFT code, with a search for lower electronic states, 2 runs (170 to 172 atoms): 108 to 113 s each on 16 vCPUs (AMD EPYC).", "RPBE single point on a slab in our DFT code, with a search for lower electronic states, 2 runs (170 to 172 atoms): 95 to 102 s each on 16 vCPUs (AMD EPYC).", "rev-vdW-DF2 single point on a slab in our DFT code, with a search for lower electronic states (170 atoms): 82 s on 16 vCPUs (AMD EPYC).", "rev-vdW-DF2 force constants of an adsorbate by finite differences in our DFT code (172 atoms): 434 s on 16 vCPUs (AMD EPYC)."]}